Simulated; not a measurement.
{"formula": "LaMn2C2", "space_group": "Fddd", "property": "magnetic ordering temperature, exchange couplings and magnons", "method": {"name": "r²SCAN linear response, with a classical Monte Carlo", "program": "The DFT code and UppASD 6.0.2"}, "notes": ["The spins are turned slightly, with all the electrons free to relax, and the energy is mapped on E = −Σ J e·e over pairs of unit vectors, so a positive J favours parallel spins.", "The model leaves out anisotropy, which can hold a collinear order against a small gain.", "The Curie–Weiss temperature is much rougher than an ordering temperature, and can have the wrong sign where couplings compete.", "A coupling's neighbours are the number of such pairs that an atom of its first site has, on average.", "The remaining notes are on the crystal's structure and ground state.", "r²SCAN can give a metal moments that are too large, or that the real one lacks, and can choose the wrong order."], "caution": "Some of these results are doubtful; see the notes after them.", "values": {"neel_temperature_K": null, "mean_field_temperature_K": null, "curie_weiss_temperature_K": -750, "model_keeps_the_order": false, "magnon_bandwidth_meV": null, "mean_spins_with_what_they_induce_μB": {"Mn": 2.3}, "chief_couplings": [{"pair": "Mn–Mn", "distance_Å": 2.5, "neighbours": 1, "spins": "opposed", "J_meV": -43.6}, {"pair": "Mn–Mn", "distance_Å": 2.72, "neighbours": 2, "spins": "opposed", "J_meV": -1.1}, {"pair": "Mn–Mn", "distance_Å": 3.59, "neighbours": 4, "spins": "parallel", "J_meV": -9.4}, {"pair": "Mn–Mn", "distance_Å": 3.83, "neighbours": 2, "spins": "opposed", "J_meV": 0.13}, {"pair": "Mn–Mn", "distance_Å": 4.94, "neighbours": 2, "spins": "opposed", "J_meV": -12.9}, {"pair": "Mn–Mn", "distance_Å": 5.43, "neighbours": 2, "spins": "parallel", "J_meV": 10.6}, {"pair": "Mn–Mn", "distance_Å": 5.43, "neighbours": 2, "spins": "parallel", "J_meV": -1.1}, {"pair": "Mn–Mn", "distance_Å": 5.55, "neighbours": 2, "spins": "opposed", "J_meV": -9.2}, {"pair": "Mn–Mn", "distance_Å": 5.64, "neighbours": 4, "spins": "parallel", "J_meV": -9.9}, {"pair": "Mn–Mn", "distance_Å": 6.9, "neighbours": 2, "spins": "opposed", "J_meV": -14.6}]}, "structure": {"origin_choice": 2, "cell": {"a": 6.286, "b": 8.865, "c": 9.366}, "sites": [["La", "8a", 0.125, 0.125, 0.125], ["Mn", "16g", 0.125, 0.125, 0.4916], ["C", "16f", 0.125, 0.4414, 0.125]], "relaxed_in": "r²SCAN", "starting_structure": "a calculated one from the Alexandria database"}, "ground_state": {"method": "r²SCAN", "program": "dft", "energy_above_hull_meV_per_atom": 93, "magnetic_order": "antiferromagnetic"}, "notes_on_the_results": {"notes": ["In this calculation it is a metal.", "All of one atom's couplings add up to: Mn +69.3 meV. In such a sum each counts as positive where it favours this order. The model fades them out between 12 and 24 Å, and each sum is of the faded ones, though the chief couplings are given whole. Couplings that aren't listed change these sums markedly. In the model, parallel spins lie 132 meV per spin above this order, with the structure held.", "Cooled in UppASD, the model ends in a spiral or canted state, 64 meV per spin below this order. That gain is 64.7% of the cooled state's energy. In that state the Mn–Mn pairs at 5.43 Å that are parallel in this order have a mean cosine of −0.94, and the Mn–Mn pairs at 5.64 Å that are parallel in this order have a mean cosine of −0.94.", "In a classical Monte Carlo (UppASD) the cooled state orders at 626 K, against 742 K in mean field. Since that state isn't the collinear order that was calculated, neither of its temperatures is given as a value. Couplings from small turns may not hold so far from the calculated order, so they suggest only that turning some spins would lower it.", "The response is on a k-mesh of 729 points, with a smearing of 0.1 eV.", "A metal's distant couplings converge slowly. In our test on 142 metals of up to 16 atoms, by the force theorem, a k-mesh 1.5 times as fine, with the couplings faded out by 36 Å, changed the mean-field temperature by a median 1%. It changed those stiffnesses and magnon speeds that we would give as values by a median 3%, and one in ten by over 14%, and it reversed the order's stability against small turns in 9 of the metals.", "The remaining notes are on the crystal's structure and ground state.", "Another structure of this formula, one from OQMD in space group I4/mmm, lies 30 meV per atom below the crystal."]}, "run_times": {"this_property": ["r²SCAN single point (10 atoms, 5×5×5 k-mesh, spin-polarised, light settings): 12 s on 4 vCPUs (AMD EPYC).", "r²SCAN single point with exchange couplings (10 atoms, 9×9×9 k-mesh, spin-polarised): 13 min on 16 vCPUs (Intel Xeon).", "UppASD, classical Heisenberg Monte Carlo temperature scan with the model's ground state (4 spins and 3,550 couplings per cell, supercells of some thousands of spins): 9.0 min on 4 vCPUs (AMD EPYC).", "Together these used 4.2 vCPU-hours."]}}